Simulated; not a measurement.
{"formula": "Cs3U2O6(PO4)", "space_group": "C2/c", "property": "surface energy and band edges", "of": {"face": "(1 1 1)", "terminations": ["Cs0.5O (out of CsO), with Cs at 0.43 Å beneath it as cut", "O, with 0.5 Cs (out of CsO) at 0.14 Å and O at 0.35 Å beneath it as cut"]}, "method": {"name": "r²SCAN on a slab", "program": "dft", "known_error": "In our r²SCAN tests on ten faces, ionisation energies were 0.8 eV too low on average and up to 1.7 (MgO and ZnO), and seven faces' affinities 0.4 eV off on average and up to 1.2; the surface energy is untested."}, "notes": ["The band edges are the crystal's own, and leave out the face's states in the gap, which either side may hold.", "The cut isn't flat, but goes round some atoms.", "The cut breaks 15.6 Cs–O (3.00 to 3.72 Å) and 3.4 U–O (2.16 to 2.41 Å) bonds per nm², for the two new faces together.", "The slab's two sides differ, so its energy and stress are their means, and any pair of numbers is in the order of the terminations.", "The slab is bare and stoichiometric. A learned potential (PET-OMat) chose its cut and starting positions, from which r²SCAN relaxed it, with its middle held. A reconstruction may have been missed.", "The remaining notes are on the crystal's structure and ground state.", "Where empty 5f levels set the gap, that in r²SCAN can be far narrower than a hybrid functional's, and we haven't tested it against measurement.", "With spin–orbit coupling a gap in r²SCAN is usually too narrow, so it needn't be nearer the real one than the gap without."], "caution": "Some of these results are doubtful; see the notes after them.", "structure": {"cell": {"a": 13.662, "b": 8.174, "c": 12.469, "beta": 114.49}, "sites": [["Cs", "4a", 0, 0, 0], ["Cs", "8f", 0.2027, 0.2117, 0.3179], ["U", "4b", 0, 0.5, 0], ["U", "4c", 0.25, 0.25, 0], ["P", "4e", 0, 0.737, 0.25], ["O", "8f", 0.0422, 0.3683, 0.676], ["O", "8f", 0.0695, 0.3331, 0.4577], ["O", "8f", 0.0936, 0.1546, 0.8334], ["O", "8f", 0.1477, 0.3606, 0.0708], ["O", "8f", 0.2427, 0.057, 0.0735]], "relaxed_in": "r²SCAN", "starting_structure": "a calculated one from the Materials Project", "slab": {"atoms": 192, "thickness_A": 16.0, "surface_cell": {"a": 14.91, "b": 15.92, "gamma": 90.9}}}, "values": {"mean_surface_energy_J_per_m2": 0.55, "ionisation_energy_eV": [5.23, 5.63], "electron_affinity_eV": [2.73, 3.13], "filled_surface_states_above_valence_top_eV": 0.88, "empty_surface_states_below_conduction_bottom_eV": 0.54, "mean_tensile_surface_stress_averaged_over_directions_N_per_m": 0.4, "outer_atoms_move_out_from_slab_middle_A": [{"O": -0.1, "Cs": 0.09}, {"O": 0.0}]}, "ground_state": {"method": "r²SCAN", "program": "dft", "energy_above_hull_meV_per_atom": 0, "magnetic_order": "none"}, "notes_on_the_results": {"notes": ["Relaxing moves Cs atoms by up to 1.6 Å, so the values are of a face that has rearranged, and may no longer end as it was cut.", "A calculation of the band edges in HSE06 failed.", "The values leave out spin–orbit coupling, which takes the crystal's gap from 2.51 to 2.03 eV, and can move both band edges.", "Another cut of this face, which the learned potential puts about as low or lower, wasn't calculated to the end or failed a check."]}, "run_times": {"this_property": ["The learned potential PET-OMat, first guess at the structure, which DFT may not use (32 atoms): 11 s on 4 vCPUs (AMD EPYC).", "The learned potential PET-OMat, screening and relaxations of candidate slabs, 5 runs (at most 128 atoms): from 2.2 min (1 face) to 17 min (13 faces) on 16 vCPUs (Intel Xeon), summing to 36 min.", "r²SCAN single point, 30 runs: from 12 s (32 atoms, 3×3×3 k-mesh) to 6.8 min (96 atoms, 35 k-points, cell with vacuum) on 16 vCPUs (AMD EPYC), summing to 69 min.", "r²SCAN single point, 3 runs (32 atoms, 24 k-points): 29 to 46 s each on 4 vCPUs, summing to 1.8 min.", "r²SCAN single point, 2 runs (192 atoms, 20 k-points, cell with vacuum): 12 to 13 min each on 32 vCPUs (AMD EPYC).", "r²SCAN relaxation in a fixed cell, 4 runs (4 k-points, cell with vacuum): from 60 s (64 atoms, 7 steps) to 7.4 min (192 atoms, 7 steps) on 16 vCPUs (AMD EPYC), summing to 14 min.", "r²SCAN single point with band energies, 2 runs (bands at 14 k-points, cell with vacuum): 2.0 min (96 atoms, 6 k-points) and 9.3 min (192 atoms, 4 k-points) on 16 vCPUs (AMD EPYC).", "r²SCAN single point with band energies, 2 runs (32 atoms, bands at 1 k-point): 17 s (15 k-points) and 20 s (18 k-points) on 4 vCPUs (AMD EPYC).", "HSE06 single point with band energies (32 atoms, 18 k-points, bands at 5 k-points): 3.8 min on 32 vCPUs (AMD EPYC).", "HSE06 single point (64 atoms, 2 k-points, cell with vacuum): 13 min on 16 vCPUs (AMD EPYC).", "HSE06 single point, out of memory (128 atoms, 4 k-points, cell with vacuum): 23 s on 16 vCPUs (AMD EPYC).", "Together these used 54 vCPU-hours.", "These runs were for 8 cuts of its faces together."]}}